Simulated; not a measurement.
{"formula": "SrPdIn3", "space_group": "Pnma", "property": "Bader charges", "method": {"name": "r²SCAN, with Bader's analysis of the density", "program": "our DFT code", "known_error": "In our tests on over 100 crystals, our DFT code's and VASP's mean charges of an element differed by 0.01 e in the median, and by about 0.3 e at most, in perchlorates, where our DFT code's match a calculation with all the electrons."}, "notes": ["Sites are numbered by element in the order of the structure's list, and are given only where an element's atoms differ by 0.05 e or more.", "A Bader charge is not an oxidation state: in a salt it's usually smaller, and in an alloy it also counts how the atoms share the space.", "Our own script averages the atoms' charges, and gives any maximum of the density on a bond between two like atoms of a non-metal or metalloid to those atoms.", "Electrons between the atoms, as in an electride, count as an atom's unless the density has a maximum there."], "caution": "The crystal's structure or ground state is in some doubt; see the notes after the results.", "values": {"mean_charges_e": {"Sr": 1.33, "Pd": -0.99, "In": -0.11}, "charges_of_unlike_sites_e": {"In1": 0.04, "In2": -0.28, "In3": -0.1}, "mean_basin_volumes_Å3": {"Sr": 20.8, "Pd": 23.1, "In": 27.0}}, "structure": {"cell": {"a": 9.113, "b": 4.559, "c": 12.035}, "sites": [["Sr", "4c", 0.1912, 0.25, 0.0045], ["Pd", "4c", 0.1095, 0.25, 0.3585], ["In", "4c", 0.0576, 0.25, 0.5866], ["In", "4c", 0.3591, 0.25, 0.714], ["In", "4c", 0.3919, 0.25, 0.293]], "relaxed_in": "r²SCAN", "starting_structure": "a calculated one from the Alexandria database"}, "ground_state": {"method": "r²SCAN", "program": "our DFT code", "energy_above_hull_meV_per_atom": 27, "magnetic_order": "none"}, "notes_on_the_results": {"notes": ["The remaining notes are on the crystal's structure and ground state.", "Learned potentials relaxed some other structures of this formula and put them higher, and DFT didn't calculate them, so one may still be lower."]}, "run_times": {"this_property": ["Our DFT code, r²SCAN single point with Bader charges (20 atoms, 168 k-points): 24 s on 16 vCPUs (AMD EPYC)."]}}